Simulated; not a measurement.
{"formula": "CaNpZrO6", "space_group": "P-31c", "property": "band gap", "method": {"name": "HSE06, without phonons or spin–orbit coupling", "program": "dft", "known_error": "We have no test on such magnets, and in our tests on four magnetic dioxides of actinides HSE06 missed the measured gap by 0.3 eV on average."}, "notes": ["The least direct gap is taken within one spin.", "Spin–orbit coupling, which is left out, splits a partly filled f shell, and may change this gap markedly.", "The remaining notes are on the crystal's structure and ground state.", "A partly filled 5f shell has several states in r²SCAN, and a calculation can end in one that is up to 0.1 eV per atom above the lowest, with another gap and another ranking of the magnetic orders.", "The ground state's moments on neptunium are the spins alone, without the orbital moments that spin–orbit coupling brings. The real moments on neptunium, and their order, may be quite different, or they may vanish.", "r²SCAN puts the filled 5f levels of neptunium too high and the empty ones too low, so the real gap may be much wider than r²SCAN's, as it was by 1.5 to 2 eV in our tests of three dioxides.", "r²SCAN can choose the wrong magnetic order, or give one to a crystal that really has none."], "caution": "The crystal's structure or ground state is in some doubt; see the notes after the results.", "values": {"band_gap_eV": 3.85, "gap_type": "indirect", "valence_top_at": "Γ", "conduction_bottom_at": "M", "least_direct_gap_eV": 3.92, "least_direct_gap_at": "Γ", "band_gap_with_spin_orbit_eV": null}, "structure": {"cell": {"a": 5.596, "c": 9.612}, "sites": [["Ca", "2b", 0, 0, 0], ["Np", "2c", "1/3", "2/3", 0.25], ["Zr", "2d", "2/3", "1/3", 0.25], ["O", "12i", 0.0055, 0.364, 0.1392]], "relaxed_in": "r²SCAN", "starting_structure": "a calculated one from the Alexandria database"}, "ground_state": {"method": "r²SCAN", "program": "dft", "energy_above_hull_meV_per_atom": 85, "band_gap_eV": 2.1, "band_gap_with_spin_orbit_eV": 1.81, "magnetic_order": "ferromagnetic", "kind_of_order_is_decided_in_this_method": false}, "notes_on_the_results": {"notes": ["Both edges belong to the majority spin.", "HSE06 with spin–orbit coupling isn't set up here for magnets. The change that the coupling makes in r²SCAN would leave a gap of 3.56 eV, but what it does to this partly filled shell there needn't hold in HSE06.", "The remaining notes are on the crystal's structure and ground state.", "The magnetic order is undecided, since the lowest states are too close to rank with confidence."]}, "run_times": {"this_property": ["HSE06 single point with band energies, 2 runs (18 atoms, 48 k-points, bands at 3 k-points, spin-polarised): 1.7 to 3.1 min each on 16 vCPUs.", "PBEsol+U single point, 2 runs (18 atoms, 12 k-points, spin-polarised): 19 to 22 s each on 4 vCPUs (Intel Xeon).", "PBEsol+U search for the lowest filling of the orbitals (18 atoms, 12 k-points, spin-polarised, light settings): 3.2 min on 4 vCPUs (Intel Xeon).", "Together these used 93 vCPU-minutes."]}}